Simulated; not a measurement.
{"title": "The residual resistivity of WSi2 (C11b) with P on sites of Si, 5.8 for each 100 of all its sites, which is 9% of its Si sites", "composition, at.%": {"W": 33.3, "Si": 60.8, "P": 5.8}, "the perfect crystal": "WSi2 (C11b), I4/mmm (139)", "series": ["The residual resistivity of WSi2 (C11b) with P on sites of Si", "The residual resistivity of WSi2 (C11b) with defects, about 6 for each 100 of all the crystal's sites", "The residual resistivity of silicides with P on sites of Si, about 6 for each 100 of all the crystal's sites"], "method": "The Kubo–Greenwood formula, summed by our own script on the levels and velocities of plane-wave PAW DFT in VASP 6.6.1, in r²SCAN, PBEsol and LDA, all on structures that PBEsol relaxed at 400 eV on 2×2×2 k-points. Each method has one self-consistent run on each cell, on 8 other inequivalent k-points, at 400 eV, with a Gaussian smearing of 0.1 eV and the PBE PAW datasets Si, P and W. The runs have no spin, and no moments were tried. A periodic cell conducts perfectly by itself, so each one's conductivity, as a mean over directions, was summed with an added scattering rate η of 0.1 to 0.5 eV (a Lorentzian's half width), and fitted to 1/(ρ + aη) + cη. The result is the cells' mean ρ, and the extrapolation is our own. The atoms are at rest, so it leaves out phonons, as well as grain boundaries, surfaces, spin–orbit coupling and localisation beyond the cell.", "structures found by": "Three supercells of different shapes each had 63 W and 126 Si sites. In each, 11 random Si atoms were replaced by P. Each cell was shaken and relaxed on the learned potential PET-MAD, and PBEsol then relaxed its atoms and its cell. The disorder is frozen in, and wasn't annealed. We didn't calculate whether the crystal would hold so much, or would hold it in this form, so a real film may instead have other defects, clusters or a second phase.", "our tests": "We compared about 680 of our results with about 3 defects for each 100 sites, in PBEsol, with the dilute limit by another method and program, which they needn't match exactly. In hosts with ample carriers, about 530 defects with no spin gave a median of 0.99 times that limit, with four fifths between 0.78 and 1.22 times, and all between 0.3 and 2.5. Another 70 weak scatterers, whose limit is under 5 µΩ·cm, gave 0.8 to 2.3 times, and 34 that were run with spin 0.2 to 1.9. In semimetals and other hosts with few carriers, 46 gave 0.1 to 3.3 times. That leaves out the cases that we call unresolved and ten whose guests lay in another place, and no larger amount was compared. The functionals share these errors, so their spread is no bound on them.", "lab check": "This method narrowly passed its lab check on crystals. r²SCAN (or PBEsol, for three with moments) was off by a factor of 1.32 on average, where our limit for passing is 1.35, against the measured residual resistivities of 21 crystals with 2 to 26% of vacancies or solutes. It gave 0.6 to 1.3 times the measured value, but 3.5 times for one nitride whose perfect crystal is unstable. It put in the right order all ten pairs that differ only in amount, and whose measured values differ by over 20%. None had interstitials or exchanged atoms, and none was of NiAl, TiN, Ru, Mo, Rh or Ir.", "doubts": ["Some of these results are doubtful; see the notes after them."], "results": {"r²SCAN": {"the residual resistivity, in µΩ·cm": 29.0, "the same from each cell alone, µΩ·cm": [41.8, 20.8, 24.3], "the same from η of 0.2 to 0.6 eV, µΩ·cm": 40.6, "the same for the perfect crystal, which should give zero, µΩ·cm": 1.3, "states at the Fermi level, per eV and atom": 0.17, "the perfect crystal's states there": 0.069}, "PBEsol": {"the residual resistivity, in µΩ·cm": 28.1, "the same from each cell alone, µΩ·cm": [29.5, 31.6, 23.3], "the same from η of 0.2 to 0.6 eV, µΩ·cm": 38.6, "the same for the perfect crystal, which should give zero, µΩ·cm": 1.2, "states at the Fermi level, per eV and atom": 0.18, "the perfect crystal's states there": 0.073}, "LDA": {"the residual resistivity, in µΩ·cm": 27.8, "the same from each cell alone, µΩ·cm": [28.9, 32.1, 22.3], "the same from η of 0.2 to 0.6 eV, µΩ·cm": 37.8, "the same for the perfect crystal, which should give zero, µΩ·cm": 1.2, "states at the Fermi level, per eV and atom": 0.18, "the perfect crystal's states there": 0.074}}, "the methods' range, as % of their mean": 4, "the resistivity over the number of defects for each 100 of all the sites, µΩ·cm": {"r²SCAN": 5.0, "PBEsol": 4.8, "LDA": 4.8}, "each element's rough share of the states at the Fermi level within the atoms' spheres, in r²SCAN, %": {"W": 70, "Si": 25, "P": 5}, "the relaxed cells, in PBEsol": {"density, g/cm³": 9.99, "the perfect crystal's density, g/cm³": 9.95, "swelling over the perfect crystal with as many sites, % by volume (unsure by 0.5 points or more)": -0.1, "the largest principal strain of any cell against the perfect crystal, at equal volumes, % (unsure by up to 2 points)": 0.1, "rms move of the atoms from their sites, Å": 0.02, "shortest and typical distance from an atom of the first element to the nearest of the second, Å": {"P–P": [2.65, 3.04], "P–W": [2.54, 2.56], "P–Si": [2.58, 2.61], "W–W": [3.13, 3.18], "W–Si": [2.56, 2.59], "Si–Si": [2.57, 2.59]}}, "the first cell": {"vectors, Å": [[-11.196, 4.799, 3.908], [6.397, 9.593, 7.82], [1.596, 7.996, -11.73]], "atoms, Å": [["Si", 1.6, 7.99, -9.12], ["Si", 1.59, 8.01, -6.53], ["Si", -1.6, 11.21, -9.11], ["Si", -1.58, 11.2, -6.54], ["Si", -1.6, 4.76, -1.29], ["Si", -1.6, 4.8, 1.29], ["Si", -0.01, 6.4, -5.24], ["Si", 1.6, 11.2, -9.12], ["Si", 1.59, 11.2, -6.53], ["Si", 1.61, 4.78, -1.29], ["Si", 1.6, 4.8, 1.29], ["Si", -6.41, 12.79, -5.21], ["Si", -6.38, 12.81, -2.63], ["Si", -6.4, 6.39, 2.62], ["Si", -6.41, 6.41, 5.2], ["Si", -4.82, 8.01, -1.3], ["Si", -4.8, 8.0, 1.29], ["Si", -3.21, 9.62, -2.59], ["Si", -3.2, 12.79, -2.58], ["Si", -3.2, 6.39, 2.61], ["Si", -3.18, 6.41, 5.2], ["Si", -1.6, 7.99, 1.33], ["Si", 0.0, 9.59, -5.21], ["Si", 0.01, 9.61, -2.62], ["Si", 0.01, 12.79, -5.21], ["Si", 0.0, 12.8, -2.62], ["Si", 0.0, 6.4, 2.6], ["Si", 0.0, 6.4, 5.2], ["Si", 1.62, 8.01, -1.29], ["Si", 1.59, 7.98, 1.3], ["Si", 3.2, 9.61, -5.21], ["Si", 3.2, 9.59, -2.62], ["Si", 3.19, 12.8, -5.21], ["Si", 3.2, 12.8, -2.61], ["Si", 3.2, 6.39, 2.62], ["Si", 3.18, 6.41, 5.2], ["Si", -7.99, 11.19, 1.34], ["Si", -6.4, 16.0, -5.2], ["Si", -6.41, 15.98, -2.62], ["Si", -6.39, 9.59, 2.62], ["Si", -6.4, 9.59, 5.21], ["Si", -4.8, 11.2, -1.3], ["Si", -4.81, 11.2, 1.3], ["Si", -4.8, 8.01, 6.52], ["Si", -3.19, 15.98, -2.62], ["Si", -3.2, 9.59, 2.61], ["Si", -3.2, 9.59, 5.2], ["Si", -1.59, 11.21, -1.3], ["Si", -1.61, 11.19, 1.3], ["Si", 0.0, 15.99, -5.2], ["Si", 0.0, 15.99, -2.62], ["Si", -0.01, 9.58, 2.62], ["Si", 0.0, 9.59, 5.2], ["Si", 1.6, 11.2, -1.34], ["Si", 3.2, 15.99, -5.2], ["Si", 3.19, 15.98, -2.61], ["Si", 3.21, 9.57, 2.62], ["Si", 3.2, 9.6, 5.2], ["Si", 4.79, 11.19, -1.29], ["Si", 4.82, 11.18, 1.3], ["Si", 4.8, 8.0, 6.52], ["Si", 6.39, 15.99, -2.62], ["Si", -6.4, 12.79, 2.61], ["Si", -6.4, 12.79, 5.2], ["Si", -4.8, 14.39, -1.3], ["Si", -4.8, 14.4, 1.29], ["Si", -4.8, 17.59, 1.34], ["Si", -4.8, 11.19, 6.53], ["Si", -4.78, 11.21, 9.11], ["Si", -3.21, 12.79, 2.61], ["Si", -3.2, 12.79, 5.21], ["Si", -1.6, 14.39, -1.3], ["Si", -1.61, 14.39, 1.29], ["Si", -1.6, 17.59, -1.3], ["Si", -1.61, 17.59, 1.3], ["Si", -1.6, 11.19, 6.52], ["Si", -1.61, 11.19, 9.12], ["Si", -0.03, 12.81, 2.61], ["Si", 0.0, 12.79, 5.2], ["Si", 1.6, 14.38, -1.29], ["Si", 1.58, 14.41, 1.3], ["Si", 1.58, 17.58, -1.29], ["Si", 1.58, 17.58, 1.29], ["Si", 1.59, 11.19, 6.48], ["Si", 3.2, 12.78, 5.25], ["Si", 4.79, 14.39, -1.29], ["Si", 4.81, 14.4, 1.29], ["Si", 4.81, 17.58, -1.29], ["Si", -1.59, 7.99, -6.53], ["Si", 4.8, 11.19, 6.53], ["Si", -1.59, 1.6, 1.3], ["Si", 6.4, 12.79, 2.61], ["Si", 0.0, 3.19, -2.61], ["Si", -4.79, 14.39, 6.53], ["Si", -4.8, 14.39, 9.12], ["Si", -3.2, 15.99, 2.61], ["Si", -3.22, 15.97, 5.2], ["Si", -1.6, 20.79, -1.29], ["Si", -8.0, 11.2, -6.52], ["Si", -1.6, 14.38, 6.52], ["Si", -8.0, 4.8, 1.29], ["Si", 0.0, 15.99, 2.62], ["Si", 0.0, 15.97, 5.2], ["Si", -4.81, 11.21, -9.11], ["Si", -4.83, 11.19, -6.54], ["Si", -4.82, 4.78, -1.29], ["Si", -4.8, 4.81, 1.3], ["Si", -3.19, 6.4, -5.26], ["Si", -3.19, 19.19, 2.62], ["Si", -9.62, 9.59, -2.62], ["Si", -9.6, 6.4, 2.61], ["Si", -9.6, 6.4, 5.21], ["Si", -8.0, 8.0, 1.34], ["Si", -6.41, 9.59, -5.21], ["Si", -6.37, 9.6, -2.63], ["P", 0.02, 6.38, -2.63], ["P", -3.2, 9.59, -5.21], ["P", -3.2, 12.8, -5.2], ["P", -1.6, 8.03, -1.26], ["P", -8.0, 11.2, -1.29], ["P", 1.58, 11.18, 1.26], ["P", -4.8, 17.59, -1.28], ["P", 1.59, 11.19, 9.11], ["P", 3.22, 12.81, 2.64], ["P", -3.22, 6.38, -2.63], ["P", -8.0, 7.99, -1.29], ["W", 0.0, 0.0, 0.0], ["W", -3.22, 3.19, 0.02], ["W", -1.61, 4.82, -3.9], ["W", 0.0, 6.4, -7.82], ["W", 0.0, 3.2, 0.0], ["W", -9.59, 9.62, 0.0], ["W", -6.4, 12.8, -7.82], ["W", -6.41, 6.42, -0.02], ["W", -4.75, 7.99, -3.91], ["W", -3.2, 9.59, -7.81], ["W", -3.2, 12.79, -7.8], ["W", -3.18, 6.41, -0.05], ["W", -1.61, 7.97, -3.88], ["W", -0.01, 9.6, -7.82], ["W", -1.6, 4.8, 3.9], ["W", -0.03, 6.42, -0.05], ["W", 1.59, 7.96, -3.91], ["W", -8.0, 14.39, -3.91], ["W", 1.6, 4.8, 3.91], ["W", 3.19, 6.4, 0.0], ["W", -7.99, 11.19, -3.89], ["W", -8.0, 8.0, 3.91], ["W", -6.44, 9.6, -0.03], ["W", -4.77, 11.19, -3.94], ["W", -4.8, 7.99, 3.91], ["W", -3.19, 9.57, -0.02], ["W", -1.63, 11.18, -3.93], ["W", -1.6, 8.0, 3.91], ["W", 0.0, 9.59, -0.01], ["W", 1.6, 11.19, -3.92], ["W", 1.6, 8.01, 3.9], ["W", 3.18, 9.62, 0.02], ["W", -6.39, 16.01, -0.01], ["W", -6.39, 12.8, 7.82], ["W", -6.43, 12.77, -0.02], ["W", -4.78, 14.37, -3.93], ["W", -4.8, 17.59, -3.89], ["W", -4.8, 11.19, 3.91], ["W", -3.21, 12.79, 0.0], ["W", -1.62, 14.36, -3.93], ["W", -1.6, 17.59, -3.91], ["W", -1.59, 11.2, 3.9], ["W", 0.01, 12.77, 0.01], ["W", 1.6, 14.39, -3.91], ["W", 0.02, 9.61, 7.83], ["W", 1.62, 11.22, 3.86], ["W", 3.18, 12.77, 0.04], ["W", 4.81, 14.37, -3.92], ["W", 3.18, 9.61, 7.83], ["W", 4.78, 11.22, 3.9], ["W", -4.8, 17.59, 3.92], ["W", -4.8, 14.39, 3.91], ["W", -3.22, 16.01, -0.02], ["W", -3.19, 12.8, 7.82], ["W", -1.6, 14.4, 3.91], ["W", -0.01, 15.98, 0.0], ["W", 0.02, 12.78, 7.83], ["W", 1.65, 14.4, 3.91], ["W", 3.2, 15.99, 0.0], ["W", -3.22, 19.17, -0.01], ["W", -3.18, 16.02, 7.8], ["W", -1.59, 17.59, 3.94], ["W", 0.0, 19.18, 0.0]]}, "notes_on_the_results": {"doubts": ["In r²SCAN the cells differ so much that the value is over 15% unsure.", "In r²SCAN, PBEsol and LDA a higher range of η moves the value by over 20%.", "The perfect crystal has few or slow carriers, which so few k-points sample poorly, so with few or weak defects the value may be off severalfold."]}, "run_times": ["relaxations with the learned potential PET-MAD, and not DFT, 4 runs (189 atoms): 32 to 39 s each on 4 vCPUs (AMD EPYC).", "PBEsol relaxation, in VASP, 4 runs (189 atoms): 219 to 1,008 s each on 32 vCPUs (AMD EPYC, Intel Xeon).", "r²SCAN single point with optical matrix elements, in VASP, 6 runs (189 atoms): 702 to 1,625 s each on 32 vCPUs (AMD EPYC, Intel Xeon).", "PBEsol single point with optical matrix elements, in VASP, 6 runs (189 atoms): 388 to 1,103 s each on 32 vCPUs (AMD EPYC, Intel Xeon).", "LDA single point with optical matrix elements, in VASP, 6 runs (189 atoms): 616 to 897 s each on 32 vCPUs (AMD EPYC, Intel Xeon)."]}